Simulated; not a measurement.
{"formula": "La6Al2Sn", "space_group": "Immm", "property": "magnetic ground state among collinear orders", "method": {"name": "r²SCAN", "program": "dft", "known_error": "On metals with no moment on V to Ni or in an f shell in our tests, it told rightly whether a magnet has a net moment or is an antiferromagnet in 4 of 7, gave moments to 7 of 18 that have no magnetic order, and made weak magnets' moments several times too large. Its competing phases and elements may have used any of our builds. Put on one zero, their energies agreed within 0.13 meV per atom in nine of ten, but about one magnetic run in fifty ended in another state."}, "notes": ["The moments are spins alone, and a site's is that within a sphere whose radius is about 0.4 of its atom's shortest bond.", "A label such as La1 counts that element's sites, in the structure's order.", "The values with spin–orbit coupling rest on a further run, with no atom moved and the spins started along c. All the others leave it out.", "The polarisation is averaged over about 0.1 eV."], "caution": "Some of these results are doubtful; see the notes after them.", "values": {"magnetic_order": "ferromagnetic", "kind_of_order_is_decided_in_this_method": false, "net_moment_μB_per_formula_unit": 0.73, "magnetisation_T": 0.028, "site_moments_μB": {"La1": 0.07, "La2": 0.04, "La3": 0.05, "Sn2": -0.05}, "spin_polarisation_at_fermi_level_percent": 17, "with_spin_orbit": {"net_spin_moment_μB_per_formula_unit": 0.72}, "without_it_on_the_same_k_points": {"net_spin_moment_μB_per_formula_unit": 0.71}, "list_of_orders": [{"order": "parallel spins", "energy_meV_per_magnetic_atom": 0}, {"order": "no moments", "energy_meV_per_magnetic_atom": 2.3}]}, "structure": {"cell": {"a": 10.454, "b": 10.28, "c": 11.128}, "sites": [["La", "8l", 0, 0.2114, 0.1746], ["La", "8m", 0.2987, 0, 0.2412], ["La", "8n", 0.318, 0.2735, 0], ["Al", "4e", 0.1298, 0, 0], ["Al", "4i", 0, 0, 0.3816], ["Sn", "2b", 0, 0.5, 0.5], ["Sn", "2d", 0.5, 0, 0.5]], "relaxed_in": "r²SCAN", "starting_structure": "a calculated one from the Alexandria database"}, "ground_state": {"method": "r²SCAN", "program": "dft", "energy_above_hull_meV_per_atom": 72}, "notes_on_the_results": {"notes": ["By their coarse meshes of k-points, the list's energies can be several meV off.", "The magnetic order is undecided, since the lowest states are too close to rank with confidence. One of them has no moments, and the values are for another. DFT often gives a metal weak moments that the real one lacks, so this one's may not be real.", "This is the lowest state found from eight collinear starts. The list's distances and energies, per La, are from rougher runs with fewer k-points, on the structure relaxed from parallel spins. With the full k-points, and relaxed only where that promised a gain, the best other state lies 1.2 meV per La higher."]}}